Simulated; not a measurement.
{"formula": "Sc5In2Bi", "space_group": "I4/mcm", "property": "optical response and colour of a metal", "method": {"name": "r²SCAN", "program": "dft", "known_error": "In our tests on 21 metals, its reflectance near 633 nm missed the measured one by 4 percentage points in the median, but by 19 to 28 in copper, TiN and AuAl₂, and in an earlier test by 38 in VN."}, "notes": ["The spectrum is that of independent particles, without local fields or spin–orbit coupling. The free electrons' damping isn't calculated, but taken as 0.1 eV. The transitions between bands are smeared by 0.1 eV, and their lifetimes, which would smooth peaks and dips, are left out.", "A reflectance is a flat surface's at normal incidence, and the colour is that of its mirror reflection in daylight. They and ε are means over polarisations. The film is free-standing and has that mean ε, and the sunlight is AM1.5G. The sphere is far smaller than the wavelength, and a value for a range is a mean over photon energy.", "The lowest plasmon is taken as the first energy at which ε₁ rises through zero with an ε₂ under 2, or under 5 if that zero is sharp. The strongest peak of energy loss can lie far higher. Over 8 eV ε₁ often grazes zero, so the plasmon can be many eV wide, and another zero could have counted. Its energy hasn't been tested against measurement."], "caution": "The crystal's structure or ground state is in some doubt; see the notes after the results.", "structure": {"cell": {"a": 7.917, "c": 12.168}, "sites": [["Sc", "4c", 0, 0, 0], ["Sc", "16l", 0.1506, 0.6506, 0.1513], ["In", "8h", 0.3518, 0.8518, 0], ["Bi", "4a", 0, 0, 0.25]], "relaxed_in": "r²SCAN", "starting_structure": "a calculated one from the Alexandria database"}, "values": {"unscreened_plasma_energy_of_free_electrons_eV": 2.06, "polarisation_of_plasmon_and_onset": "none, as they are those of the mean ε", "lowest_plasmon_eV": 13.35, "interband_onset_eV": null, "reflectance_percent": {"450 nm": 43, "550 nm": 46, "633 nm": 51, "650 nm": 51}, "permittivity_at_633_nm": {"ε1": -0.88, "ε2": 16}, "interband_ε2": {"0.5 eV": 46, "0.75 eV": 26, "1 eV": 30, "1.25 eV": 31, "1.5 eV": 24, "2 eV": 15, "3 eV": 11, "5 eV": 9.5}, "plasmonic_quality_−ε1/ε2_at_633_nm": 0.05, "colour_CIELAB": {"L*": 74, "a*": 3, "b*": 4, "C*": 5}, "sunlight_absorbed_by_an_opaque_piece_percent": 48, "daylight_through_a_10_nm_film_percent": 33, "width_of_hyperbolic_range_eV": 0.0, "absorption_of_a_small_sphere_in_water_um2_per_um3": {"400 to 700 nm": 18, "700 to 1350 nm": 5.6}, "mean_interband_ε2_from_800_to_2500_nm": 30}, "ground_state": {"method": "r²SCAN", "program": "dft", "energy_above_hull_meV_per_atom": 61, "magnetic_order": "none"}, "notes_on_the_results": {"notes": ["The free electrons' plasma energy is 2.06 eV (2.1 across c and 2.0 along c). The mean ε₁ first rises through zero at 0.63 eV, but with an ε₂ of 32 that is too damped to count as a plasmon. The lowest zero that is sharp, or has little loss, is the plasmon at 13.35 eV.", "Up to 8 eV, the mean ε₂ of the transitions between bands has a local peak of 10 at 5.4 eV. It is already over 1 at 0.3 eV, the lowest energy that is looked at, so no onset is given. A clear window, in which it stays under 1 just above the plasmon, is looked for only where the plasmon lies under 5 eV.", "At 633 nm, by axis, ε is 0.59 + 15i across c and −3.8 + 18i along c. Depending on the polarisation, it reflects 49% across c and 57% along c, a contrast of 8 points.", "The absorption of a small sphere of it in water has no strong, clear peak between 0.5 and 5 eV, but rises to 48 μm² per μm³ by 5 eV. The sphere's plasmon needs ε₁ near −3.5 and a small ε₂.", "From 1.60 eV to 2.65 eV, ε₁ is negative for one polarisation and positive for another, and that is the widest of several such stretches. But to count as hyperbolic it has to be larger in size than ε₂ in both, and no such range is 0.05 eV wide. Within that stretch it comes nearest at 2.48 eV, where ε is 3.3 + 12i across c and −2.3 + 11i along c.", "The remaining notes are on the crystal's structure and ground state.", "Started from a learned potential's guess instead, DFT relaxes the crystal into another form, with space group I4/mcm and 23.95 Å³ per atom, which is 6 meV per atom lower, and which the energy above the hull doesn't count."]}, "run_times": {"this_property": ["r²SCAN single point with independent-particle optics (16 atoms, 200 k-points, 100-point k-mesh for the optics, 253 bands, k·p interpolation between the k-points): 2.0 min on 4 vCPUs (Intel Xeon)."]}}